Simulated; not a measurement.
{"formula": "Si3N4", "space_group": "P6_3/m", "property": "a dopant's or impurity's charge states, levels and formation energy", "of": {"defect": "Cr on Si's site"}, "series": ["Guests on Si's site in Si3N4 (P6_3/m)", "Cr on Si's site in different crystals"], "results": {"r²SCAN": {"method": {"name": "r²SCAN supercell at one k-point, searched from several starting structures in PBEsol, corrected for its size, and set against HSE06's band edges, with the energies of the states that are stable or nearly so from a larger supercell of 168 atoms", "program": "VASP 6.6.1 for the supercells and the alignment of the band edges, and our DFT code for the host's permittivities, gap in HSE06 and competing phases, with our own scripts for the search, the relaxations and the size correction", "known_error": "As it's run here, against 45 measured levels of 3d metals on a site (19 in Si or Ge), this method was 0.21 eV off on average, or 17% of the gap (101% at worst), and mostly too high, where guessing mid-gap is 24% off. Any that it didn't find in the gap (8) count as at its edge. That missed our pass mark, since it often mistook the change from one guest to another. As it's run here, 30 levels of 3d metals were 0.19 eV from measured ones on average, or 22% of their mean depth, and mostly too high. Any that it didn't find in the gap (1) count as at its edge. The tests of the method as it's run here weren't blind: the calculation, and our rules for which values count, were refined after results on those cases had been seen, though nothing was fitted to them. With earlier builds and no larger supercell, a blind test passed our mark on 28 levels of Ti to Cu, nearly all in tetrahedral semiconductors, whose depths were 0.18 eV from measured ones on average (21% of the mean depth), though both in gaps of over 3.5 eV were 0.8 eV too high. Formation energies were checked only for 8 interstitial 3d metals in Si, and were 0.43 eV (16%) from measured ones on average, and mostly too low.", "formation_energies": "They are VASP's, all lowered by 0.03 eV, which is our DFT code's difference from it on single points at a charge of 0, each with its own elements. That is because VASP's PAW files here are lighter."}, "values": {"host_band_gap_in_HSE06_eV": 5.77, "stable_charges": [1, 0, -1, -2], "transition_levels": [{"charges": "+1/0", "above_valence_band_eV": 1.05, "below_conduction_band_eV": 4.71}, {"charges": "0/-1", "above_valence_band_eV": 2.98, "below_conduction_band_eV": 2.79}, {"charges": "-1/-2", "above_valence_band_eV": 4.47, "below_conduction_band_eV": 1.29}], "formation_energy_with_fermi_level_at_valence_band_top_eV": {"+2": 1.03, "+1": 0.91, "0": 1.96, "-1": 4.94, "-2": 9.41, "-3": 15.44, "-4": 21.33}, "formation_energy_with_fermi_level_in_mid_gap_eV": 1.96, "growth_for_these_energies": {"favours_the_defect": "most", "chemical_potentials_from_elements_at_0_K_eV": {"Cr": -0.72, "Si": -1.6}, "in_equilibrium_with": ["N₂ gas at 1000 K and 1 bar", "solid CrN from the Materials Project"]}, "unpaired_electrons": {"+1": 1, "0": 2, "-1": 3, "-2": 4}, "capture_of_a_carrier": {"charge_before": -1, "captures": "hole", "zero_phonon_line_eV": 2.98, "relaxation_energy_eV": 0.79, "mean_phonon_energy_meV": 101, "huang_rhys_factor": 7.8, "classical_barrier_to_nonradiative_capture_eV": 1.53, "emission_peak_if_radiative_eV": 2.19, "emission_width_at_300_K_eV": 0.68}, "further_charges_may_be_stable": true}, "bader_charges": {"method": "Bader's partition of r²SCAN's density in our DFT code, on VASP's structures and spins, in units of e. They are usually much smaller than formal charges.", "by_the_cell's_charge": {"+1": {"guest": 1.87, "atom_that_it_replaces": 3.22, "nearest_neighbours": [{"element": "N", "count": 4, "mean_charge": -1.92, "in_the_perfect_crystal": -2.41}]}, "0": {"guest": 1.8, "atom_that_it_replaces": 3.22, "nearest_neighbours": [{"element": "N", "count": 4, "mean_charge": -2.07, "in_the_perfect_crystal": -2.41}]}, "−1": {"guest": 1.65, "atom_that_it_replaces": 3.22, "nearest_neighbours": [{"element": "N", "count": 4, "mean_charge": -2.21, "in_the_perfect_crystal": -2.41}]}, "−2": {"guest": 1.37, "atom_that_it_replaces": 3.22, "nearest_neighbours": [{"element": "N", "count": 4, "mean_charge": -2.31, "in_the_perfect_crystal": -2.41}]}}}, "second_code": {"method": "Our DFT code repeated the stable states in r²SCAN as single points on VASP's structures and spins, with its own PAW files and its own energies of the elements. It then searched each for a lower electronic state, with the spin free and the atoms held. The structures, the band edges, any change in a larger supercell and any hydrogen-like estimate are taken from the first calculation, so those aren't checked.", "levels_above_valence_band": {"(+1/0)": {"VASP_eV": 1.05, "dft_eV": 1.05, "difference_as_percent_of_the_gap": 0.0}, "(0/−1)": {"VASP_eV": 2.98, "dft_eV": 2.97, "difference_as_percent_of_the_gap": -0.2}, "(−1/−2)": {"VASP_eV": 4.47, "dft_eV": 4.46, "difference_as_percent_of_the_gap": -0.1}}, "formation_energy_from_the_elements_in_mid_gap": {"VASP_eV": 2.88, "dft_eV": 2.85, "difference_as_percent": -1.1}, "search_by_charge": {"+1": "It found no state more than 0.05 eV lower.", "0": "It found no state more than 0.05 eV lower.", "−1": "It found no state more than 0.05 eV lower.", "−2": "It found no state more than 0.05 eV lower."}}}, "HSE06": {"method": {"name": "HSE06 supercell at one k-point, with the atoms relaxed from where r²SCAN left them after a search in PBEsol, and corrected for its size, with r²SCAN's changes of energy in a larger supercell of 168 atoms", "program": "Our DFT code, after the semilocal runs in VASP 6.6.1, with our own scripts for the search, the relaxations and the size correction", "known_error": "As it's run here, against 45 measured levels of 3d metals on a site (19 in Si or Ge), this method was 0.18 eV off on average, or 16% of the gap (101% at worst), where guessing mid-gap is 24% off. Any that it didn't find in the gap (7) count as at its edge. That missed our pass mark, since it often mistook the change from one guest to another. As it's run here, 30 levels of 3d metals were 0.18 eV from measured ones on average, or 21% of their mean depth. Any that it didn't find in the gap (5) count as at its edge. The tests of the method as it's run here weren't blind: the calculation, and our rules for which values count, were refined after results on those cases had been seen, though nothing was fitted to them."}, "values": {"host_band_gap_eV": 5.77, "stable_charges": [1, 0, -1, -2], "transition_levels": [{"charges": "+1/0", "above_valence_band_eV": 0.51, "below_conduction_band_eV": 5.25}, {"charges": "0/-1", "above_valence_band_eV": 2.55, "below_conduction_band_eV": 3.22}, {"charges": "-1/-2", "above_valence_band_eV": 4.16, "below_conduction_band_eV": 1.61}], "capture_of_a_carrier": {"charge_before": 0, "captures": "electron", "zero_phonon_line_eV": 3.22, "relaxation_energy_eV": 0.88, "mean_phonon_energy_meV": 110, "huang_rhys_factor": 8.0, "classical_barrier_to_nonradiative_capture_eV": 1.56, "emission_peak_if_radiative_eV": 2.34, "emission_width_at_300_K_eV": 0.74}, "further_charges_may_be_stable": true}}, "DD-RSH-CAM": {"method": {"name": "DD-RSH-CAM supercell at one k-point, with the atoms relaxed from where r²SCAN left them after a search in PBEsol, and corrected for its size, with r²SCAN's changes of energy in a larger supercell of 168 atoms", "program": "Our DFT code, after the semilocal runs in VASP 6.6.1, with our own scripts for the search, the relaxations and the size correction", "known_error": "As it's run here, against 42 measured levels of 3d metals on a site (19 in Si or Ge), this method was 0.23 eV off on average, or 19% of the gap (89% at worst), where guessing mid-gap is 24% off. Any that it didn't find in the gap (7) count as at its edge. That missed our pass mark, since it often mistook the change from one guest to another. It gave no value for 3 more. As it's run here, 27 levels of 3d metals were 0.44 eV from measured ones on average, or 51% of their mean depth. We count that as a miss. Any that it didn't find in the gap (7) count as at its edge. It gave no value for 3 more, which may be the harder ones. The tests of the method as it's run here weren't blind: the calculation, and our rules for which values count, were refined after results on those cases had been seen, though nothing was fitted to them."}, "values": {"host_band_gap_eV": 6.87, "stable_charges": [1, 0, -1, -2], "transition_levels": [{"charges": "+1/0", "above_valence_band_eV": 0.55, "below_conduction_band_eV": 6.32}, {"charges": "0/-1", "above_valence_band_eV": 2.57, "below_conduction_band_eV": 4.31}, {"charges": "-1/-2", "above_valence_band_eV": 4.63, "below_conduction_band_eV": 2.24}], "capture_of_a_carrier": {"charge_before": 0, "captures": "electron", "zero_phonon_line_eV": 4.31, "relaxation_energy_eV": 1.03, "mean_phonon_energy_meV": 112, "huang_rhys_factor": 9.1, "classical_barrier_to_nonradiative_capture_eV": 2.62, "emission_peak_if_radiative_eV": 3.28, "emission_width_at_300_K_eV": 0.81}, "further_charges_may_be_stable": true}}}, "agreement": "The functionals r²SCAN, HSE06 and DD-RSH-CAM agree that this defect can turn positive (a donor level) or negative (an acceptor level), and that it is stable at a charge of +1, 0, −1 and −2. A level counts here however deep it is, and needn't dope the crystal. Further charges may be stable in each. Of the levels that can be compared, (0/−1) differs most: r²SCAN, HSE06 and DD-RSH-CAM put it 52%, 44% and 37% of the way up their gaps, and differ by 15% of the gap. These results aren't independent: the hybrids start from r²SCAN's structures and spins, or from each other's, and try no other charge, and r²SCAN takes HSE06's band edges.", "formation_energy_from_the_elements_in_mid_gap": {"about": "The guest comes from its element at 0 K, and any atom that it replaces returns to its own, so no compound limits their chemical potentials. The Fermi level is in the middle of HSE06's gap, and each method has its own lowest charge there. The elements have r²SCAN's structures and magnetic orders in each method, but for weak moments and moves worth under 0.05 eV, and any change that r²SCAN found in a larger supercell is added in each. Unless it's noted otherwise, the r²SCAN and rev-vdW-DF2 values are VASP's, shifted by our DFT code's difference from it on single points in r²SCAN. The HSE06 value comes from the same code and supercells as its levels, with no dispersion forces. The rev-vdW-DF2 value comes from single points in VASP on r²SCAN's structures and spins, at each charge within 0.5 eV of the lowest in r²SCAN. HSE06's and rev-vdW-DF2's formation energies haven't been checked against measurements. The charge in mid-gap is 0 in r²SCAN, −1 in HSE06, 0 in rev-vdW-DF2. HSE06's value rests on elemental Cr, and a hybrid is poorly suited to a magnetic metal.", "r²SCAN": {"program": "VASP, shifted towards our DFT code", "charge": 0, "energy_eV": 2.85}, "HSE06": {"program": "our DFT code", "charge": -1, "energy_eV": 2.71, "by_charge_with_fermi_level_at_valence_band_top_eV": {"+1": 2.53, "0": 3.04, "−1": 5.59, "−2": 9.75}}, "rev-vdW-DF2": {"program": "VASP, shifted towards our DFT code", "charge": 0, "energy_eV": 2.99}, "agreement": {"on_the_sign": "they agree", "spread_eV": 0.28, "spread_as_percent_of_the_mean_size": 10}}, "explaining_quantities": {"about": "These are for the first supercell, and the charges that came out stable, except those whose energy is only an estimate. Each functional relaxes from the last one's structure, and stops once it's predicted to gain under 8 meV more (16 in r²SCAN, after its first step), so distances may be a few hundredths of an Å off its own minimum, or still the last one's. One k-point can split bonds that should be equal, by as much as 6% for a soft centre in a narrow gap, and so a splitting of that size doesn't show a real distortion. A guest's move off its site may be false too. Orbitals are Kohn–Sham ones at the supercell's one k-point, which misses the band edges, and count from that functional's own valence-band top with no correction for the cell's charge, so they aren't transition levels. The nearest atoms needn't all be bonded.", "host_band_edges_on_r²SCAN's_structure_with_the_mean_potentials_aligned": {"r²SCAN": {"valence_band_top_eV": 0.0, "conduction_band_bottom_eV": 4.98}, "HSE06": {"valence_band_top_eV": -0.69, "conduction_band_bottom_eV": 5.08}}, "host_static_permittivity_in_r²SCAN_principal_values": [7.8, 7.8, 7.8], "r²SCAN": {"moments_and_shares": "within VASP's atomic spheres", "nearest_atoms_of_the_replaced_atom_Å": {"N": [1.73, 1.73, 1.74, 1.74]}, "by_charge": {"+1": {"no_atom_moved_in_this_functional": true, "nearest_atoms_Å": {"N": [1.78, 1.78, 1.78, 1.79]}, "guest_off_its_site_Å": 0.05, "largest_move_of_a_host_atom_Å": 0.07, "the_cell's_moment_μB": 1, "moment_on_the_guest_μB": 1.06, "highest_filled_orbital": {"eV": -0.24, "percent_on_the_guest": 44}, "lowest_empty_orbital": {"eV": 0.69, "percent_on_the_guest": 65}}, "0": {"nearest_atoms_Å": {"N": [1.8, 1.84, 1.85, 1.85]}, "guest_off_its_site_Å": 0.07, "largest_move_of_a_host_atom_Å": 0.12, "the_cell's_moment_μB": 2, "moment_on_the_guest_μB": 1.77, "highest_filled_orbital": {"eV": 0.55, "percent_on_the_guest": 60}, "lowest_empty_orbital": {"eV": 2.31, "percent_on_the_guest": 72}}, "-1": {"nearest_atoms_Å": {"N": [1.89, 1.9, 1.91, 1.91]}, "guest_off_its_site_Å": 0.12, "largest_move_of_a_host_atom_Å": 0.23, "the_cell's_moment_μB": 3, "moment_on_the_guest_μB": 2.46, "highest_filled_orbital": {"eV": 1.95, "percent_on_the_guest": 72}, "lowest_empty_orbital": {"eV": 3.13, "percent_on_the_guest": 78}}, "-2": {"nearest_atoms_Å": {"N": [1.94, 1.95, 1.99, 1.99]}, "guest_off_its_site_Å": 0.05, "largest_move_of_a_host_atom_Å": 0.28, "the_cell's_moment_μB": 4, "moment_on_the_guest_μB": 3.08, "highest_filled_orbital": {"eV": 3.23, "percent_on_the_guest": 81}, "lowest_empty_orbital": {"eV": 4.18, "percent_on_the_guest": 83}}}}, "HSE06": {"moments_and_shares": "Hirshfeld's and Voronoi's, in our DFT code", "nearest_atoms_of_the_replaced_atom_Å": {"N": [1.73, 1.73, 1.74, 1.74]}, "by_charge": {"+1": {"nearest_atoms_Å": {"N": [1.76, 1.77, 1.77, 1.79]}, "guest_off_its_site_Å": 0.04, "largest_move_of_a_host_atom_Å": 0.06, "the_cell's_moment_μB": 1, "moment_on_the_guest_μB": 1.1, "highest_filled_orbital": {"eV": -0.37, "percent_on_the_guest": 1}, "lowest_empty_orbital": {"eV": 1.64, "percent_on_the_guest": 52}}, "0": {"nearest_atoms_Å": {"N": [1.79, 1.83, 1.83, 1.84]}, "guest_off_its_site_Å": 0.07, "largest_move_of_a_host_atom_Å": 0.11, "the_cell's_moment_μB": 2, "moment_on_the_guest_μB": 1.82, "highest_filled_orbital": {"eV": 0.11, "percent_on_the_guest": 27}, "lowest_empty_orbital": {"eV": 3.37, "percent_on_the_guest": 54}}, "-1": {"nearest_atoms_Å": {"N": [1.88, 1.89, 1.91, 1.91]}, "guest_off_its_site_Å": 0.11, "largest_move_of_a_host_atom_Å": 0.23, "the_cell's_moment_μB": 3, "moment_on_the_guest_μB": 2.6, "highest_filled_orbital": {"eV": 1.45, "percent_on_the_guest": 49}, "lowest_empty_orbital": {"eV": 4.29, "percent_on_the_guest": 60}}, "-2": {"nearest_atoms_Å": {"N": [1.94, 1.95, 1.99, 1.99]}, "guest_off_its_site_Å": 0.05, "largest_move_of_a_host_atom_Å": 0.29, "the_cell's_moment_μB": 4, "moment_on_the_guest_μB": 3.35, "highest_filled_orbital": {"eV": 2.79, "percent_on_the_guest": 64}, "lowest_empty_orbital": {"eV": 5.58, "percent_on_the_guest": 60}}}}, "DD-RSH-CAM": {"moments_and_shares": "Hirshfeld's and Voronoi's, in our DFT code", "nearest_atoms_of_the_replaced_atom_Å": {"N": [1.73, 1.74, 1.74, 1.74]}, "by_charge": {"+1": {"nearest_atoms_Å": {"N": [1.78, 1.81, 1.81, 1.86]}, "guest_off_its_site_Å": 0.04, "largest_move_of_a_host_atom_Å": 0.13, "the_cell's_moment_μB": 1, "moment_on_the_guest_μB": 1.88, "highest_filled_orbital": {"eV": -0.38, "percent_on_the_guest": 0}, "lowest_empty_orbital": {"eV": 2.17, "percent_on_the_guest": 12}}, "0": {"nearest_atoms_Å": {"N": [1.79, 1.82, 1.83, 1.83]}, "guest_off_its_site_Å": 0.06, "largest_move_of_a_host_atom_Å": 0.11, "the_cell's_moment_μB": 2, "moment_on_the_guest_μB": 1.92, "highest_filled_orbital": {"eV": -0.2, "percent_on_the_guest": 5}, "lowest_empty_orbital": {"eV": 4.54, "percent_on_the_guest": 54}}, "-1": {"nearest_atoms_Å": {"N": [1.89, 1.9, 1.92, 1.92]}, "guest_off_its_site_Å": 0.11, "largest_move_of_a_host_atom_Å": 0.24, "the_cell's_moment_μB": 3, "moment_on_the_guest_μB": 2.69, "highest_filled_orbital": {"eV": 0.62, "percent_on_the_guest": 28}, "lowest_empty_orbital": {"eV": 5.74, "percent_on_the_guest": 58}}, "-2": {"nearest_atoms_Å": {"N": [1.96, 1.97, 2.02, 2.01]}, "guest_off_its_site_Å": 0.05, "largest_move_of_a_host_atom_Å": 0.31, "the_cell's_moment_μB": 4, "moment_on_the_guest_μB": 3.48, "highest_filled_orbital": {"eV": 2.15, "percent_on_the_guest": 59}, "lowest_empty_orbital": {"eV": 7.25, "percent_on_the_guest": 20}}}}}, "structure": {"host": {"relaxed_in": "r²SCAN", "relaxed_by": "our DFT code", "cell": {"a": 7.606, "c": 2.906}, "sites": [["Si", "6h", 0.1754, 0.406, 0.25], ["N", "2c", "1/3", "2/3", 0.25], ["N", "6h", 0.3303, 0.2991, 0.25]], "starting_structure": "a measured one from the Crystallography Open Database"}, "defect_in_r²SCAN": {"supercell_vectors_Å": [[3.803, -6.587, 5.812], [-7.606, 0.0, 5.812], [-3.803, -6.587, -5.812]], "the_16_nearest_atoms_from_the_guest_by_charge_Å": {"+1": [["N", -0.78, -0.5, -1.52], ["N", -0.78, -0.5, 1.52], ["N", 0.26, 1.76, 0.0], ["N", 1.65, -0.71, 0.0], ["Si", 0.07, 0.03, -2.96], ["Si", 0.07, 0.03, 2.96], ["Si", -1.16, 2.8, 0.0], ["N", -2.51, 1.72, 0.0], ["Si", -2.2, -1.54, -1.46], ["Si", -2.21, -1.54, 1.46], ["Si", 1.89, 2.42, 0.0], ["Si", 2.48, -1.15, 1.48], ["Si", 2.48, -1.16, -1.48], ["N", -2.12, -2.46, 0.0], ["N", 0.26, 1.74, 2.89], ["N", 0.27, 1.74, -2.89]], "0": [["N", 0.27, 1.78, 0.0], ["N", 1.68, -0.76, 0.0], ["N", -0.8, -0.6, 1.56], ["N", -0.8, -0.59, -1.56], ["Si", 0.05, -0.06, 2.94], ["Si", 0.05, -0.05, -2.94], ["Si", -1.15, 2.75, 0.0], ["N", -2.5, 1.66, 0.0], ["Si", 1.89, 2.38, 0.0], ["Si", -2.19, -1.59, 1.47], ["Si", -2.19, -1.59, -1.47], ["Si", 2.48, -1.2, 1.47], ["Si", 2.48, -1.21, -1.47], ["N", -2.14, -2.52, 0.0], ["N", 0.25, 1.66, 2.91], ["N", 0.26, 1.67, -2.91]], "-1": [["N", 1.75, -0.71, 0.0], ["N", 0.33, 1.87, 0.0], ["N", -0.78, -0.52, 1.66], ["N", -0.79, -0.5, -1.67], ["Si", 0.11, 0.03, -2.96], ["Si", 0.11, 0.02, 2.96], ["N", -2.44, 1.73, 0.0], ["Si", -2.13, -1.5, 1.49], ["Si", -2.12, -1.5, -1.5], ["Si", -1.06, 2.82, 0.0], ["Si", 1.91, 2.44, 0.0], ["Si", 2.53, -1.12, 1.46], ["Si", 2.53, -1.12, -1.46], ["N", -2.08, -2.42, 0.0], ["N", 0.31, 1.74, 2.94], ["N", 0.32, 1.75, -2.93]], "-2": [["N", 0.28, 1.91, 0.01], ["N", 1.82, -0.71, 0.0], ["N", -0.9, -0.58, 1.68], ["N", -0.92, -0.54, -1.68], ["Si", 0.03, -0.01, -2.91], ["Si", 0.03, -0.04, 2.91], ["Si", -1.12, 2.79, 0.0], ["Si", 1.86, 2.43, 0.0], ["N", -2.53, 1.75, 0.0], ["Si", -2.22, -1.54, 1.49], ["Si", -2.22, -1.54, -1.5], ["Si", 2.5, -1.14, 1.45], ["Si", 2.5, -1.14, -1.45], ["N", -2.2, -2.47, -0.01], ["N", 0.23, 1.69, 2.93], ["N", 0.25, 1.72, -2.92]]}}}, "notes": {"on all the methods": ["Charges from +2 to −4 were calculated, in a supercell of 84 atoms whose images lie 9.6 Å apart. There, at one mean-value k-point, away from Γ, VASP relaxed 95 defect structures with PBEsol, and then, with r²SCAN, the best at each charge that the defect held. A relaxation stops, often at its first step in the second functional, once it is predicted to gain under 4 meV more in the first or 8 meV in the second (16 after its first step), and that gain is counted. One that runs out of steps may have up to 50 meV left. The size correction (after Kumagai and Oba) uses a static permittivity of 7.7 to 7.8 by axis. Of the structures in PBEsol, 44 began from random distortions, at charges of +2, +1, 0, −1, −2, −3 and −4, and two of these came to no usable end. Where PBEsol left other forms near the best there, the lowest few were relaxed in r²SCAN too. Last, four in PBEsol began from the best structure of a nearby charge. That stage found no clearly lower state that is counted.", "The search was cut short on the side of more negative charges, so one that isn't counted may be stable near the conduction band.", "Only the nearest neighbours are listed, so longer bonds may be left out.", "Every value leaves out spin–orbit coupling, which in r²SCAN hardly changes the host's gap.", "The host was relaxed with its symmetry kept. On a coarser k-mesh that both codes took, VASP's gap with the supercell's PAW files differs from our DFT code's in HSE06 by −0.003 eV (−0.1%), and in DD-RSH-CAM by +0.005 eV (+0.1%).", "DD-RSH-CAM's share of exact exchange comes from the electronic permittivity in r²SCAN, and wasn't made self-consistent. Fitted to the screening in the random-phase approximation on r²SCAN's bands, its inverse range is 1.46 Å⁻¹.", "The search can still miss a lower structure. In 91 settled defects of a random sample, twelve further random starting structures at each charge that they held lowered the least energy at some Fermi level by over 0.1 eV in 11, in r²SCAN's first supercell. The median of those falls was 0.4 eV (17% of the gap), and the largest 1.9 eV. Counting unstable charges too, 27 of 424 states fell by over 0.1 eV. This record's values include no such further random structures.", "To scale any error here, 0.1 eV is 1.7% of this crystal's gap in HSE06. The tests and other runs of ours that the methods' notes cite mostly used earlier builds of the programs."], "on r²SCAN": ["Aligned by the mean electrostatic potential, HSE06's valence-band top lies 0.69 eV below r²SCAN's, and its conduction-band bottom 0.10 eV above r²SCAN's, whose gap is 4.98 eV with the supercell's settings. Unless it is said below, a deep level stays put while those edges move, so its depth changes by that edge's shift.", "With r²SCAN, VASP also relaxed the states that are stable or nearly so in a larger supercell, of 168 atoms whose images lie 13.2 Å apart, and corrected them likewise. That changed their energies by −0.05 eV at +2, −0.01 eV at +1, 0.00 eV at 0, −0.02 eV at −1, 0.00 eV at −2, +0.03 eV at −3 and +0.12 eV at −4. The results include those changes, while the structures and the relaxation that follows a capture are the first cell's. Any other charge takes the change of the nearest one that was repeated. Counting from the valence-band top, the first cell alone gave (+1/0) at 1.05 eV; (0/−1) at 2.99 eV; (−1/−2) at 4.46 eV.", "At a charge of +1, with one unpaired electron and 80% of the atoms' spin on one Cr, it has 4 N at 1.78 Å, where Si had 4 N at 1.73 Å. At a charge of 0, with two unpaired electrons and 94% of the atoms' spin on one Cr, it has 4 N at 1.80 to 1.85 Å, where Si had 4 N at 1.73 Å. At a charge of −1, with three unpaired electrons and 95% of the atoms' spin on one Cr, it has 4 N at 1.90 Å, where Si had 4 N at 1.73 Å. At a charge of −2, with four unpaired electrons and 95% of the atoms' spin on one Cr, it has 4 N at 1.94 to 1.99 Å, where Si had 4 N at 1.73 Å.", "At a charge of −1 the defect can capture a hole from the valence-band top, which frees 2.98 eV. The atoms then move, by 1.1 amu^½ Å in mass-weighted distance, and give 0.79 eV to phonons, so the emission peaks at 2.19 eV. Of that relaxation, 0.23 eV is the correction for the cell's size, mostly for the ions' polarisation beyond it. The motion and its forces are only those within the cell. By the forces that set off that motion, the phonons' mean energy is 101 meV, and so the Huang–Rhys factor is 7.8. That makes the band 0.66 eV wide at half its height in the cold, and 0.68 eV at 300 K. The two states' parabolas cross 1.5 eV up, which is the classical barrier to capture without light. Any error in HSE06's gap passes into these energies. Stiff modes rule the phonons' mean energy, so the Huang–Rhys factor is a lower bound. This isn't the light of a transition within Cr's own d or f shells, which wasn't calculated. The hole is taken from its band's edge, though by this method it first traps itself in this crystal, by 0.16 eV, which would lower the zero-phonon line by as much. In our tests of an earlier version of this method in GaN, emission peaks were 0.15 to 0.9 eV too low, or 4 to 26% of its gap.", "Where Cr has a partly filled d or f shell, its levels are less sure, since r²SCAN misplaces such a shell.", "N₂ is taken as no richer than at 1000 K and 1 bar, and all else is at 0 K. With the Fermi level less than 1.06 eV below the conduction-band bottom its energy is below zero, so it would form until it had pushed the Fermi level back.", "The size correction reaches 3.6 eV in the first supercell, so the energy at a charge of −3 and −4 is less sure. HSE06 often makes so wide a gap too narrow, by a few tenths of an eV or, in the widest, by over 2 eV, so levels may lie further from one edge or both than is given, and one just inside the true gap may be missed. The edges' error also passes into the formation energies of charged states, and of those with a shallow or localised carrier.", "The chemical potentials rest on energies at 0 K in r²SCAN, by our DFT code, of the elements, the host and any competing phases, each relaxed within its symmetry and searched for lower magnetic states in small cells. Those phases were picked from lists of known and predicted crystals by earlier calculations and learned potentials' estimates, so one may have been missed. Unmeasured cells that seem to be only the host with a little of the guest weren't counted."], "on HSE06": ["Our DFT code then relaxed the perfect cell and seven of the defect's structures in HSE06, on the same lattice. The perfect cell's atoms hardly moved. The valence-band top and the gap of 5.77 eV are HSE06's by our DFT code for the crystal's own cell, whose atoms were relaxed likewise, but on a k-mesh and with its symmetry kept. That hardly changed the gap.", "At each structure's end our DFT code searched for a lower electronic state, with the net spin free. The atoms were held in that search, so it can miss a state that is lower only once they have moved. For the states that count it found none more than 0.03 eV lower.", "With r²SCAN, VASP also relaxed the states that are stable or nearly so in a larger supercell, of 168 atoms whose images lie 13.2 Å apart, and corrected them likewise. That changed their energies by −0.05 eV at +2, −0.01 eV at +1, 0.00 eV at 0, −0.02 eV at −1, 0.00 eV at −2, +0.03 eV at −3 and +0.12 eV at −4. HSE06 wasn't run in that cell, and its energies at those charges are given the same changes. Any other charge takes the change of the nearest one that was repeated.", "As the Fermi level rises through the gap, the defect's charge goes from +1 to 0, then −1, then −2. (+1/0) lies 0.51 eV above the valence-band top and 5.25 eV below the conduction-band bottom. (0/−1) lies 2.55 eV above the valence-band top and 3.22 eV below the conduction-band bottom. (−1/−2) lies 4.16 eV above the valence-band top and 1.61 eV below the conduction-band bottom.", "Counting from the valence-band top, the study from r²SCAN's energies, in the same gap, has (+1/0) at 1.05 eV; (0/−1) at 2.98 eV; (−1/−2) at 4.47 eV.", "At a charge of +1, with one unpaired electron and 82% of the atoms' spin on one Cr, it has 4 N at 1.77 Å, where Si had 4 N at 1.73 Å. At a charge of 0, with two unpaired electrons and 90% of the atoms' spin on one Cr, it has 4 N at 1.79 to 1.84 Å, where Si had 4 N at 1.73 Å. At a charge of −1, with three unpaired electrons and 87% of the atoms' spin on one Cr, it has 4 N at 1.90 Å, where Si had 4 N at 1.73 Å. At a charge of −2, with four unpaired electrons and 84% of the atoms' spin on one Cr, it has 4 N at 1.94 to 1.99 Å, where Si had 4 N at 1.73 Å.", "The defect's own relaxation in HSE06 gained 0.07 eV at +2, 0.01 eV at +1, 0.01 eV at 0, 0.00 eV at −1, 0.01 eV at −2, 0.01 eV at −3 and 0.04 eV at −4.", "At a charge of 0 the defect can capture an electron from the conduction-band bottom, which frees 3.22 eV. The atoms then move, by 1.1 amu^½ Å in mass-weighted distance, and give 0.88 eV to phonons, so the emission peaks at 2.34 eV. Of that relaxation, 0.24 eV is the correction for the cell's size, mostly for the ions' polarisation beyond it. The motion and its forces are only those within the cell. By the forces that set off that motion, the phonons' mean energy is 110 meV, and so the Huang–Rhys factor is 8.0. That makes the band 0.73 eV wide at half its height in the cold, and 0.74 eV at 300 K. The two states' parabolas cross 1.6 eV up, which is the classical barrier to capture without light. Any error in HSE06's gap passes into these energies. Stiff modes rule the phonons' mean energy, so the Huang–Rhys factor is a lower bound. This isn't the light of a transition within Cr's own d or f shells, which wasn't calculated. This hybrid's light, as it's calculated here, wasn't checked against measurement.", "Where Cr has a partly filled d or f shell, its levels are less sure, since its starting structures and spins come from semilocal functionals, and a hybrid too can misplace such a shell.", "HSE06 often makes so wide a gap too narrow, by a few tenths of an eV or, in the widest, by over 2 eV, so levels may lie further from one edge or both than is given, and one just inside the true gap may be missed."], "on DD-RSH-CAM": ["Our DFT code then relaxed the perfect cell and seven of the defect's structures in DD-RSH-CAM, on the same lattice. The perfect cell's atoms moved by up to 0.01 Å, which gained 0.00 eV, and the defect's structures were given the same moves beforehand. The valence-band top and the gap of 6.87 eV are DD-RSH-CAM's by our DFT code for the crystal's own cell, whose atoms were relaxed likewise, but on a k-mesh and with its symmetry kept. That hardly changed the gap. DD-RSH-CAM's share of exact exchange falls from 100% at short range to 25% at long range, which is the inverse of the crystal's electronic permittivity, and is half way between at 0.3 Å.", "At each structure's end our DFT code searched for a lower electronic state, with the net spin free. The atoms were held in that search, so it can miss a state that is lower only once they have moved. At a charge of +2 the state that counts is that search's, with opposed moments and no net spin, and lies 0.66 eV below the state with no net spin from which the search began, which is part of its gain on relaxing.", "With r²SCAN, VASP also relaxed the states that are stable or nearly so in a larger supercell, of 168 atoms whose images lie 13.2 Å apart, and corrected them likewise. That changed their energies by −0.05 eV at +2, −0.01 eV at +1, 0.00 eV at 0, −0.02 eV at −1, 0.00 eV at −2, +0.03 eV at −3 and +0.12 eV at −4. DD-RSH-CAM wasn't run in that cell, and its energies at those charges are given the same changes. Any other charge takes the change of the nearest one that was repeated.", "As the Fermi level rises through the gap, the defect's charge goes from +1 to 0, then −1, then −2. (+1/0) lies 0.55 eV above the valence-band top and 6.32 eV below the conduction-band bottom. (0/−1) lies 2.57 eV above the valence-band top and 4.31 eV below the conduction-band bottom. (−1/−2) lies 4.63 eV above the valence-band top and 2.24 eV below the conduction-band bottom.", "Counting from the valence-band top, the study from r²SCAN's energies, in HSE06's gap of 5.8 eV, has (+1/0) at 1.05 eV; (0/−1) at 2.98 eV; (−1/−2) at 4.47 eV. That puts (+1/0) 4.71 eV, (0/−1) 2.79 eV and (−1/−2) 1.29 eV below HSE06's conduction-band bottom.", "At a charge of +1, with one unpaired electron and 66% of the atoms' spin on one Cr, it has 4 N at 1.78 to 1.86 Å, where Si had 4 N at 1.73 Å. At a charge of 0, with two unpaired electrons and 93% of the atoms' spin on one Cr, it has 4 N at 1.79 to 1.83 Å, where Si had 4 N at 1.73 Å. At a charge of −1, with three unpaired electrons and 89% of the atoms' spin on one Cr, it has 4 N at 1.91 Å, where Si had 4 N at 1.73 Å. At a charge of −2, with four unpaired electrons and 87% of the atoms' spin on one Cr, it has 4 N at 1.96 to 2.02 Å, where Si had 4 N at 1.73 Å.", "The defect's own relaxation in DD-RSH-CAM gained 0.81 eV at +2, 0.25 eV at +1, 0.01 eV at 0, 0.01 eV at −1, 0.04 eV at −2, 0.06 eV at −3 and 0.13 eV at −4.", "At a charge of 0 the defect can capture an electron from the conduction-band bottom, which frees 4.31 eV. The atoms then move, by 1.2 amu^½ Å in mass-weighted distance, and give 1.03 eV to phonons, so the emission peaks at 3.28 eV. Of that relaxation, 0.25 eV is the correction for the cell's size, mostly for the ions' polarisation beyond it. The motion and its forces are only those within the cell. By the forces that set off that motion, the phonons' mean energy is 112 meV, and so the Huang–Rhys factor is 9.1. That makes the band 0.80 eV wide at half its height in the cold, and 0.81 eV at 300 K. The two states' parabolas cross 2.6 eV up, which is the classical barrier to capture without light. Any error in DD-RSH-CAM's gap passes into these energies. Stiff modes rule the phonons' mean energy, so the Huang–Rhys factor is a lower bound. This isn't the light of a transition within Cr's own d or f shells, which wasn't calculated. This hybrid's light, as it's calculated here, wasn't checked against measurement.", "Where Cr has a partly filled d or f shell, its levels are less sure, since its starting structures and spins come from semilocal functionals, and a hybrid too can misplace such a shell.", "The search can miss holes that are trapped on separate anions, and the hybrid was given a further start for them only where its notes say so, on one choice of atoms. So a state with several holes may lie lower than any here, by some tenths of an eV or more, which would move or add levels on the valence band's side."]}, "run_times": ["HSE06 single point, with a search for lower states, in our DFT code (84 atoms): 217 s on 8 vCPUs (AMD EPYC).", "HSE06 relaxation, with a search for lower states, in our DFT code (84 atoms): 79 s on 8 vCPUs (AMD EPYC).", "HSE06 band edges of the host in our DFT code (14 atoms): 9 s on 16 vCPUs (AMD EPYC).", "HSE06 relaxation of the host's own cell in our DFT code (14 atoms): 15 s on 8 vCPUs (AMD EPYC).", "HSE06 band edges of the host in our DFT code (14 atoms): 36 s on 8 vCPUs (Intel Xeon).", "HSE06 relaxation, with a search for lower states, in our DFT code, 7 runs (84 atoms): 21 to 32 s each on one H200.", "DD-RSH-CAM single point, with a search for lower states, in our DFT code (84 atoms): 264 s on 8 vCPUs (AMD EPYC).", "DD-RSH-CAM relaxation, with a search for lower states, in our DFT code (84 atoms): 142 s on 8 vCPUs (AMD EPYC).", "DD-RSH-CAM band edges of the host in our DFT code (14 atoms): 12 s on 16 vCPUs (AMD EPYC).", "DD-RSH-CAM relaxation of the host's own cell in our DFT code (14 atoms): 55 s on 8 vCPUs (Intel Xeon).", "DD-RSH-CAM band edges of the host in our DFT code (14 atoms): 49 s on 8 vCPUs (Intel Xeon).", "DD-RSH-CAM relaxation, with a search for lower states, in our DFT code, 7 runs (84 atoms): 30 to 63 s each on one H200.", "HSE06 single point, with a search for lower states, in our DFT code (84 atoms): 17 s on one H200.", "DD-RSH-CAM single point, with a search for lower states, in our DFT code (84 atoms): 31 s on one H200.", "HSE06 single point of a reference in our DFT code, 2 runs (2 atoms): 13 to 151 s each on 8 vCPUs (AMD EPYC, Intel Xeon).", "r²SCAN single point, with a search for lower states, in our DFT code, 5 runs (84 atoms): 31 to 238 s each on 8 vCPUs (AMD EPYC, Intel Xeon).", "r²SCAN single point of a reference in our DFT code, 2 runs (2 atoms): 3 to 21 s each on 8 vCPUs (AMD EPYC, Intel Xeon)."]}